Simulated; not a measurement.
{"formula": "Ca2W3O8", "space_group": "Cm", "property": "Seebeck coefficient against doping and temperature", "of": {"carriers": "holes"}, "method": {"name": "Boltzmann equation at a constant relaxation time, on r²SCAN+U's bands with spin–orbit coupling", "program": "The DFT code and BoltzTraP2 26.3.1", "known_error": "In our only tests with gaps over 1 eV in r²SCAN, on three oxides and TiCoSb, whose gaps reach 2.2 eV, it fell short of all 14 measured coefficients, typically by a third."}, "notes": ["BoltzTraP2 interpolated the bands from 337 k-points that symmetry leaves distinct, and misses further points near the edges by about 1 meV.", "Each mass is that of one parabolic band with as many holes and the same conductivity or Seebeck coefficient.", "While one sign of carrier conducts, the coefficient depends on how the relaxation time changes with energy, and not on its length. The second set of values has scattering in proportion to the density of states, which in doped crystals missed measurements by more, nearly always falling short, and sometimes had the wrong sign.", "The highest power factor is sought among the dopings of 10¹⁷ to 10²¹ per cm³ that give the coefficient the carriers' own sign, and leave the Fermi level within 0.5 eV of the gap.", "Doping only moves the Fermi level in the static crystal's bands, which is crude at 10²¹ per cm³. Phonon drag and polarons are left out, and whether the crystal can be so doped or so heated isn't calculated.", "The remaining notes are on the crystal's structure and ground state.", "A U works against bonds between atoms of Mo or W, and favours moments in their place. There are such bonds in this crystal, whose energy above the hull may therefore be much too high, unless the competing phases have them too.", "In our tests on oxides, the gap in r²SCAN with a U missed measured ones by 0.5 eV on average, and was about as often too wide as too narrow."], "caution": "Some of these results are doubtful; see the notes after them.", "values": {"net_doping_per_cm3": [1e+18, 1e+19, 1e+20, 1e+21], "seebeck_coefficient_microvolt_per_K": {"300 K": [709, 511, 313, 118], "600 K": [761, 562, 364, 164], "900 K": [783, 586, 388, 187]}, "seebeck_coefficient_with_scattering_by_density_of_states_microvolt_per_K": {"300 K": [688, 490, 293, 102], "600 K": [745, 547, 348, 150], "900 K": [772, 574, 376, 176]}, "seebeck_coefficient_by_axis_microvolt_per_K": {"best conducting": {"300 K": [714, 515, 317, 122], "600 K": [766, 568, 369, 170], "900 K": [787, 590, 392, 191]}, "second": {"300 K": [694, 495, 297, 101], "600 K": [736, 538, 339, 135], "900 K": [758, 560, 362, 159]}, "third": {"300 K": [681, 482, 284, 89], "600 K": [734, 536, 338, 141], "900 K": [776, 583, 385, 193]}}, "conductivity_over_relaxation_time_1e18_per_ohm_m_s": {"300 K": [0.0087, 0.087, 0.86, 8.0], "600 K": [0.0072, 0.072, 0.71, 6.6], "900 K": [0.0059, 0.059, 0.58, 5.4]}, "conductivity_over_relaxation_time_by_axis_1e18_per_ohm_m_s": {"best conducting": {"300 K": [0.021, 0.21, 2.1, 20], "600 K": [0.018, 0.18, 1.8, 17], "900 K": [0.015, 0.15, 1.5, 14]}, "second": {"300 K": [0.0046, 0.046, 0.45, 3.8], "600 K": [0.0032, 0.032, 0.32, 2.7], "900 K": [0.0023, 0.023, 0.23, 2.0]}, "third": {"300 K": [0.00061, 0.006, 0.059, 0.44], "600 K": [0.0004, 0.004, 0.039, 0.32], "900 K": [0.0003, 0.003, 0.03, 0.26]}}, "undoped_seebeck_coefficient_microvolt_per_K": {"900 K": 140}, "undoped_seebeck_coefficient_with_scattering_by_density_of_states_microvolt_per_K": {"900 K": 250}, "undoped_seebeck_coefficient_by_axis_microvolt_per_K": {"best conducting": {"900 K": 120}, "second": {"900 K": 564}, "third": {"900 K": -545}}, "undoped_conductivity_over_relaxation_time_1e18_per_ohm_m_s": {"900 K": 0.00031}, "undoped_conductivity_over_relaxation_time_by_axis_1e18_per_ohm_m_s": {"best conducting": {"900 K": 0.00081}, "second": {"900 K": 9.2e-05}, "third": {"900 K": 3.4e-05}}, "undoped_carriers_of_each_sign_per_cm3": {"900 K": 3e+16}, "fermi_level_below_the_valence_band_top_eV": {"300 K": [-0.16, -0.1, -0.04, 0.05], "600 K": [-0.36, -0.24, -0.12, 0.02], "900 K": [-0.58, -0.4, -0.22, -0.02]}, "conductivity_mass_in_electron_masses": {"300 K": [3.2, 3.2, 3.3, 3.5], "600 K": [3.9, 3.9, 3.9, 4.3], "900 K": [4.8, 4.8, 4.8, 5.2]}, "seebeck_mass_in_electron_masses": {"300 K": [5.3, 5.3, 5.2, 4.4], "600 K": [4.0, 4.0, 3.9, 3.5], "900 K": [3.2, 3.2, 3.2, 2.9]}, "highest_power_factor_over_relaxation_time_1e10_W_per_m_K2_s": {"300 K": 13, "600 K": 18, "900 K": 19}, "doping_at_that_power_factor_per_cm3": {"300 K": 5e+20, "600 K": 8e+20, "900 K": 9e+20}, "seebeck_coefficient_at_that_power_factor_microvolt_per_K": {"300 K": 175, "600 K": 188, "900 K": 194}, "gap_of_these_bands_eV": 1.73}, "structure": {"cell": {"a": 11.528, "b": 5.834, "c": 5.065, "beta": 105.64}, "sites": [["Ca", "2a", 0, 0, 0], ["Ca", "2a", 0.4416, 0, 0.3269], ["W", "2a", 0.714, 0, 0.0996], ["W", "4b", 0.2142, 0.2694, 0.6687], ["O", "2a", 0.1162, 0, 0.7185], ["O", "2a", 0.3082, 0, 0.5777], ["O", "2a", 0.5797, 0, 0.7378], ["O", "2a", 0.8195, 0, 0.5308], ["O", "4b", 0.117, 0.2771, 0.2647], ["O", "4b", 0.3333, 0.2698, 0.0352]], "relaxed_in": "r²SCAN+U (U = 3 eV on W)", "starting_structure": "a calculated one from the Open Quantum Materials Database"}, "ground_state": {"method": "r²SCAN+U", "program": "dft", "energy_above_hull_meV_per_atom": 170, "magnetic_order": "none"}, "notes_on_the_results": {"notes": ["The bands have a gap of 1.73 eV, against a gap of 1.77 eV without spin–orbit coupling.", "Within 0.3 eV of their top, the valence bands have maxima at Γ (one valley).", "The undoped values hang on the gap, and the coefficient above all on the assumption that electrons and holes have the same relaxation time. At 900 K they hold only for a perfect crystal, since a real one's defects can outnumber so few carriers. At 900 K the coefficient can be tens of μV/K off, since the sums count no state over 18 kT from the Fermi level. At 300 and 600 K the gap is too wide for the sums to give them.", "The values without an axis are for grains of all orientations side by side. In so low a symmetry the axes are the conductivity's principal ones, which are found anew at each doping and temperature. It can conduct under 5% as well along the third as it does at best, so the coefficient there is of little use.", "The remaining notes are on the crystal's structure and ground state.", "The lowest calculated mixture of competing phases rests on the fitted energy of W, with which that metal's compounds are usually off by 0.1 eV for each of its atoms, and seldom by over 0.3. Alloys and other metal-rich compounds of W are left out in r²SCAN+U, and one of them might lower the mixture."]}, "run_times": {"this_property": ["r²SCAN+U+SOC single point with band energies, 2 runs (13 atoms, 60 k-points): 29 s (bands at 78 k-points) and 1.7 min (bands at 299 k-points) on 16 vCPUs (Intel Xeon).", "BoltzTraP2, band interpolation and Boltzmann transport (13 atoms, 12 bands, 337 irreducible k-points): 8 s on 4 vCPUs (AMD EPYC).", "BoltzTraP2, band interpolation and search for valleys (13 atoms, 12 bands, 337 irreducible k-points): 3 s on 4 vCPUs (AMD EPYC).", "Together these used 35 vCPU-minutes."]}}